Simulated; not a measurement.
{"material": "R-3m Bi₄Se₃(0001) on Im-3m Fe(110)", "family": "joints between two conductors", "design": {"substrate": "Fe", "film": "Bi4Se3", "fit": 1}, "method": "One abrupt interface between two stoichiometric slabs in vacuum, at 0 K, with the film strained to the substrate. Indices are on the axes of each space group's standard setting. Each crystal was relaxed beforehand in r²SCAN+rVV10 in VASP. The learned potential PET-MAD ranked its faces and endings, and with D3 chose the arrangement, and but for magnetic metals and some other magnets set the film's thinning and inner displacements and each slab's far face, which DFT holds as they are. r²SCAN+rVV10 in our DFT code (PAW, 480 eV, dipole correction) relaxed up to 6 Å on each side of the interface, and the same atoms of each slab alone, for up to three pairs of endings. The values are those of the pair with the highest work of separation less the cost of its two cuts, which is the potential's less what the bare slabs gain in DFT.", "check_against_measurements": {"summary": "The works were compared with published values for 30 pairs. The 6 pairs of solid elements, whose values rest on estimated surface energies, were 0.27 J/m² off (root mean square), but the 24 of a metal on a carbide, nitride or boride, mostly measured as liquid drops and then raised by 28% (the median by which the solid metals' calculated surface energies exceed their liquids' measured surface tensions), were 1.3 J/m² too high on average, and their differences hardly beat predicting none (1.15 against 1.26 J/m²). The work functions of 41 faces, nearly all of elements, were 0.31 eV off, and 0.11 eV too low on average. Works between other compounds, and the distance, are unchecked. About a fifth of the library was added after this comparison: most of its magnets, ordered alloys and semimetals, every crystal of over 24 atoms, and those with Pr, Nd or a noble gas.", "properties": {"work of separation": {"bar": "missed, with an error in a change of 1.18 J/m², against a bar of 0.45 and 1.44 for predicting no change", "least_change_taken_as_resolved": "1.45 J/m²"}, "contact potential": {"bar": "missed, with an error in a change of 0.41 eV, against a bar of 0.30 and 0.82 for predicting no change", "least_change_taken_as_resolved": "0.45 eV"}}}, "warnings": ["Nothing tests how far the two crystals would react in time, or whether this interface could be grown. Other faces, endings or oxygen contents can give very different values."], "caution": "Some of these results are doubtful; see the notes after them.", "substrate": {"formula": "Fe", "space_group": "Im-3m", "lattice_lengths_A": [2.855, 2.855, 2.855], "face": "(110)", "cells_in_the_ending": 1, "outer_planes_before_relaxing": "Fe, Fe at 2.0 Å", "bare_work_function_eV": 5.02}, "film": {"formula": "Bi4Se3", "space_group": "R-3m", "lattice_lengths_A": [4.275, 4.275, 40.73], "face": "(0001)", "cells_in_the_ending": 1, "outer_planes_before_relaxing": "Se, Bi at 1.5 Å", "on_the_relaxed_bare_face": "each element's outermost atom lies at a depth of 0.0 Å for Se and 1.5 Å for Bi", "note": "The lattice lengths are the unstrained crystal's, and the bare levels the strained film's.", "bare_work_function_eV": 5.04}, "fit": "4 cells of Bi₄Se₃(0001) on 11 of Fe(110), with [10-10] along [1-15], in 63.4 Å² and 94 atoms; the film is strained by +3.3% and −3.1% in the plane and +0.2% along its normal", "values": {"work_of_separation_J_per_m2": 2.07, "shortest_distance_across_A": 2.33, "contact_potential_eV": 0.03}, "standard_errors": {}, "definitions": {"work_of_separation_J_per_m2": "The energy to part the interface into two relaxed slabs, with the film still strained.", "shortest_distance_across_A": "The shortest distance between an atom of the substrate and one of the film.", "contact_potential_eV": "The film's work function less the substrate's, on the bare faces that join."}, "search": ["the learned potential PET-MAD, with D3's dispersion, relaxed 32 placings of 2 pairs of endings, and has a work of separation of 2.81 J/m² for this one", "Bi₄Se₃ ends, before relaxing and in one cell of its face, in Se, Bi at 1.5 Å", "the potential has no spin, and was given Cr in place of Fe", "in the search, ferromagnetic Fe kept its bulk's structure throughout"], "other_endings": ["in the same DFT with Bi₄Se₃ ending in Bi, Bi at 1.7 Å, which ranks 0.61 J/m² behind: contact potential −0.60 eV and work of separation 1.46 J/m², with a bare work function of 4.41 eV for Bi₄Se₃ and Bi–Fe nearest across (its joined cell's furthest atom, of Bi, moved 0.29 Å)"], "bonding": "shortest distance across 2.33 Å (Se–Fe, the film's atom first); contacts within 1.17 times their covalent radii and 0.7 Å of both atoms' shortest: Se–Fe 22.1 per nm² at 2.33–2.87 Å, Bi–Fe 7.9 per nm² at 2.69–3.02 Å", "structure": {"cell_A": [[-2.472, -6.993, 0.0], [8.242, -2.331, 0.0], [0.0, 0.0, 38.4]], "symbols": "Fe Fe Fe Fe Fe Fe Fe Fe Fe Fe Fe Fe Fe Fe Fe Fe Fe Fe Fe Fe Fe Fe Fe Fe Fe Fe Fe Fe Fe Fe Fe Fe Fe Fe Fe Fe Fe Fe Fe Fe Fe Fe Fe Fe Fe Fe Fe Fe Fe Fe Fe Fe Fe Fe Fe Fe Fe Fe Fe Fe Fe Fe Fe Fe Fe Fe Bi Bi Se Bi Se Bi Se Bi Bi Se Bi Se Bi Se Bi Bi Se Bi Se Bi Se Bi Bi Se Bi Se Bi Se", "substrate_atoms": 66, "positions_from_the_learned_potential_A": [[0.82, -5.83, 7.51], [0.0, -6.99, 9.52], [0.82, -5.83, 11.54], [0.0, -6.99, 13.56], [0.82, -5.83, 15.58], [0.0, -6.99, 17.6], [-0.0, -3.5, 7.51], [-0.82, -4.66, 9.52], [0.0, -3.5, 11.54], [-0.82, -4.66, 13.56], [0.0, -3.5, 15.58], [-0.82, -4.66, 17.6], [3.3, -5.83, 7.51], [2.47, -6.99, 9.52], [3.3, -5.83, 11.54], [2.47, -6.99, 13.56], [3.3, -5.83, 15.58], [2.47, -6.99, 17.6], [2.47, -3.5, 7.51], [1.65, -4.66, 9.52], [2.47, -3.5, 11.54], [1.65, -4.66, 13.56], [2.47, -3.5, 15.58], [1.65, -4.66, 17.6], [1.65, -1.17, 7.51], [0.82, -2.33, 9.52], [1.65, -1.17, 11.54], [0.82, -2.33, 13.56], [1.65, -1.17, 15.58], [0.82, -2.33, 17.6], [-1.65, -5.83, 7.51], [0.0, 0.0, 9.52], [-1.65, -5.83, 11.54], [0.0, 0.0, 13.56], [-1.65, -5.83, 15.58], [0.0, 0.0, 17.6], [5.77, -5.83, 7.51], [4.94, -6.99, 9.52], [5.77, -5.83, 11.54], [4.94, -6.99, 13.56], [5.77, -5.83, 15.58], [4.94, -6.99, 17.6], [4.94, -3.5, 7.51], [4.12, -4.66, 9.52], [4.94, -3.5, 11.54], [4.12, -4.66, 13.56], [4.94, -3.5, 15.58], [4.12, -4.66, 17.6], [4.12, -1.17, 7.51], [3.3, -2.33, 9.52], [1.65, -8.16, 11.54], [3.3, -2.33, 13.56], [1.65, -8.16, 15.58], [3.3, -2.33, 17.6], [7.42, -3.5, 7.51], [6.59, -4.66, 9.52], [7.42, -3.5, 11.54], [6.59, -4.66, 13.56], [7.42, -3.5, 15.58], [6.59, -4.66, 17.6], [4.12, -8.16, 7.51], [5.77, -2.33, 9.52], [4.12, -8.16, 11.54], [5.77, -2.33, 13.56], [4.12, -8.16, 15.58], [5.77, -2.33, 17.6], [1.91, -7.9, 30.89], [-0.62, -2.05, 29.15], [1.76, -1.44, 26.56], [1.69, -7.83, 25.07], [0.04, -6.0, 23.32], [1.12, -0.59, 20.1], [3.86, -1.16, 19.51], [-2.21, -6.73, 30.89], [3.5, -3.22, 29.15], [5.88, -2.61, 26.56], [5.81, -9.0, 25.07], [4.23, -7.21, 23.22], [5.59, -2.61, 21.81], [4.55, -8.35, 19.46], [5.21, -4.99, 30.89], [0.21, -6.13, 29.15], [2.58, -5.52, 26.56], [4.99, -4.92, 25.07], [3.32, -3.14, 23.26], [2.76, -5.39, 19.98], [5.5, -4.64, 19.73], [1.09, -3.82, 30.89], [4.33, -7.3, 29.15], [-1.54, -4.36, 26.56], [0.87, -3.75, 25.07], [7.35, -4.32, 23.21], [6.6, -6.98, 21.56], [0.31, -3.75, 19.45]], "relaxed_positions_A": [[0.82, -5.83, 7.51], [0.0, -6.99, 9.52], [0.82, -5.83, 11.54], [0.0, -7.0, 13.57], [0.82, -5.84, 15.59], [0.0, -7.03, 17.67], [0.0, -3.5, 7.51], [-0.82, -4.66, 9.52], [0.0, -3.5, 11.54], [-0.82, -4.66, 13.55], [0.02, -3.5, 15.57], [-0.82, -4.75, 17.54], [3.3, -5.83, 7.51], [2.47, -6.99, 9.52], [3.3, -5.83, 11.54], [2.47, -7.0, 13.58], [3.29, -5.83, 15.6], [2.48, -7.0, 17.71], [2.47, -3.5, 7.51], [1.65, -4.66, 9.52], [2.47, -3.5, 11.54], [1.65, -4.66, 13.57], [2.49, -3.49, 15.58], [1.68, -4.65, 17.59], [1.65, -1.17, 7.51], [0.82, -2.33, 9.52], [1.65, -1.17, 11.54], [0.83, -2.33, 13.56], [1.66, -1.16, 15.58], [0.83, -2.26, 17.57], [-1.65, -5.83, 7.51], [0.0, 0.0, 9.52], [-1.65, -5.83, 11.54], [-0.0, -0.01, 13.56], [-1.65, -5.84, 15.56], [0.02, 0.05, 17.65], [5.77, -5.83, 7.51], [4.94, -6.99, 9.52], [5.77, -5.83, 11.54], [4.94, -7.0, 13.56], [5.79, -5.82, 15.53], [4.99, -6.93, 17.46], [4.94, -3.5, 7.51], [4.12, -4.66, 9.52], [4.94, -3.5, 11.54], [4.12, -4.66, 13.57], [4.95, -3.5, 15.61], [4.13, -4.67, 17.63], [4.12, -1.17, 7.51], [3.3, -2.33, 9.52], [1.65, -8.16, 11.54], [3.31, -2.33, 13.57], [1.66, -8.16, 15.63], [3.28, -2.39, 17.68], [7.42, -3.5, 7.51], [6.59, -4.66, 9.52], [7.42, -3.5, 11.54], [6.6, -4.66, 13.55], [7.42, -3.5, 15.59], [6.64, -4.74, 17.63], [4.12, -8.16, 7.51], [5.77, -2.33, 9.52], [4.12, -8.16, 11.54], [5.77, -2.34, 13.57], [4.11, -8.17, 15.58], [5.77, -2.42, 17.65], [1.87, -7.67, 30.94], [-0.66, -1.83, 29.2], [1.71, -1.22, 26.61], [1.65, -7.6, 25.12], [0.01, -5.78, 23.34], [0.9, -0.56, 20.2], [3.57, -1.07, 19.7], [-2.25, -6.51, 30.94], [3.46, -2.99, 29.2], [5.83, -2.38, 26.61], [5.77, -8.77, 25.12], [4.15, -7.0, 23.22], [5.54, -2.37, 21.92], [4.34, -8.05, 19.39], [5.16, -4.76, 30.94], [0.16, -5.9, 29.2], [2.54, -5.29, 26.61], [4.94, -4.69, 25.12], [3.27, -2.93, 23.31], [2.7, -5.32, 19.99], [5.42, -4.31, 19.68], [1.04, -3.59, 30.94], [4.28, -7.07, 29.2], [-1.59, -4.13, 26.61], [0.82, -3.53, 25.12], [7.31, -4.07, 23.24], [6.56, -6.97, 21.52], [0.23, -3.71, 19.42]], "largest_force_eV_per_A": 0.076}, "notes_on_the_results": {"warnings": ["Bi₄Se₃ has few states at its Fermi level, which its faces, strain or doping can therefore move, and it's calculated without spin–orbit coupling.", "The joined cell has rearranged, moving an atom of Se in Bi₄Se₃ by 1.6 Å, and another search could end elsewhere.", "The crystals have begun to react or mix, and the values include that. These atoms have lost at least half of their shortest bonds to their own crystal, and are bonded to the other: 1 Bi of Bi₄Se₃ (from Se to Fe).", "In the joined cell, through much of the slab of Bi₄Se₃, some distances between neighbours have changed by about 0.3 Å beyond any strain, so it may no longer have the structure that is named."]}, "run_times": ["structure search with the learned potential PET-MAD and D3 (94 atoms): 125 s on 16 vCPUs (AMD EPYC).", "r²SCAN+rVV10 relaxation of a slab in our DFT code, 6 runs (28 to 94 atoms): 28 to 3,980 s each on 16 vCPUs (AMD EPYC, Intel Xeon).", "r²SCAN+rVV10 single point of a slab in our DFT code, 2 runs (94 atoms): 684 to 887 s each on 60 vCPUs (Intel Xeon).", "r²SCAN+rVV10 single point of a slab in our DFT code, 3 runs (28 to 66 atoms): 46 to 252 s each on 16 vCPUs (Intel Xeon)."]}